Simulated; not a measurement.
{"formula": "ZnMoF5", "space_group": "C2/c", "property": "orbital make-up of the electronic states", "method": {"name": "r²SCAN+U (U = 2.7 eV on Mo), with Löwdin's projections of the states", "program": "our DFT code", "known_error": "In our tests on eleven compounds of Cr to Ni, VASP's U, which acts on other orbitals than our DFT code's, gave the d states 1 to 9 points more of the valence edge, in one made the lowest empty state another band's, and moved the d states' centre up by up to 0.4 eV and the anion's p down by up to 0.6 in the five where those were compared, while another choice of orbitals often changes a share by 10 to 60% of itself."}, "notes": ["Our DFT code projects the states on free atoms' orbitals, made orthogonal by Löwdin's method, and our own script averages over energy, so counts and shares are approximate.", "A shell's centre is the mean energy of the middle 80% of its filled states, over all its element's atoms, and its marks are the means around their 10% and 90% points. Its count includes its share of the bonds, so a formally empty shell has one too.", "What a shell has below the lowest energy that is counted, as in the 2s bands of N, O and F, is left out, so its count can be short.", "In our tests against measurement (in arXiv:1505.05245 and arXiv:2007.11150), r²SCAN put the d states of Zn and Cd 1.6 to 3.2 eV too high.", "Energies are from the valence-band top, and states are counted down to −12 eV, or −17 for Zn 3d. A shell may have gaps between its marks, so its centre is a mean and needn't be a level. Weight in a distant band can pull a mark far out, and the centre too.", "The U lowers the filled states of the shell that it acts on and raises the empty ones, so these figures depend on its size.", "The shares of the highest filled and the lowest empty state are means over any states that are degenerate with them. Those within 0.3 eV can differ, since a flatter band nearby can outweigh that state.", "The remaining notes are on the crystal's structure and ground state.", "The gap in r²SCAN+U may be too narrow, but a U on Mo or W can also open a gap in a crystal that is really a metal.", "r²SCAN+U can choose the wrong magnetic order, or give one to a crystal that really has none."], "caution": "Some of these results are doubtful; see the notes after them.", "structure": {"cell": {"a": 8.568, "b": 6.447, "c": 7.668, "beta": 115.16}, "sites": [["Zn", "4e", 0, 0.5156, 0.25], ["Mo", "4a", 0, 0, 0], ["F", "4e", 0, 0.8724, 0.25], ["F", "8f", 0.0311, 0.308, 0.455], ["F", "8f", 0.2424, 0.4383, 0.8503]], "relaxed_in": "r²SCAN+U (U = 2.7 eV on Mo)", "starting_structure": "a calculated one from the Alexandria database"}, "values": {"filled_shells": {"Zn 3d": {"electrons_per_atom": 9.9, "centre_eV": -4.76, "lower_mark_eV": -6.3, "upper_mark_eV": -2.9}, "Mo 4d": {"electrons_per_atom": 3.8, "centre_eV": -2.44, "lower_mark_eV": -6.5, "upper_mark_eV": 0.0}, "F 2p": {"electrons_per_atom": 5.7, "centre_eV": -4.46, "lower_mark_eV": -6.5, "upper_mark_eV": -2.8}}, "shares_within_0.3_eV_of_the_valence_band_top_percent": {"Mo 4d": 66, "F 2p": 31, "Zn 3d": 1, "the rest": 3}, "shares_within_0.3_eV_of_the_conduction_band_bottom_percent": {"Mo 4d": 25, "F 2p": 4, "the rest": 71}, "shares_of_the_highest_filled_state_percent": {"Mo 4d": 65, "F 2p": 32, "Zn 3d": 1, "the rest": 3}, "shares_of_the_lowest_empty_state_percent": {"Mo 4d": 10, "F 2p": 3, "the rest": 87}}, "ground_state": {"method": "r²SCAN+U", "program": "our DFT code", "energy_above_hull_meV_per_atom": 64, "magnetic_order": "antiferromagnetic", "kind_of_order_is_decided_in_this_method": false}, "notes_on_the_results": {"notes": ["The rest of the states lies in shells that aren't named, such as most elements' outer s, or in no orbital, as between the atoms. At the conduction-band bottom it is so large that the named shells are a poor description. Most metals' empty p shells aren't projected on, so their neighbours' counts and shares take in part of that weight.", "The remaining notes are on the crystal's structure and ground state.", "The crystal's relaxation moved far from the starting structure.", "The magnetic order is undecided, since the lowest states are too close to rank with confidence.", "The gap depends on the order: in r²SCAN+U and on the same k-points, another state, with a net moment of 3.0 μB per formula unit, has a gap that is 0.32 eV narrower."]}, "run_times": {"this_property": ["Our DFT code, r²SCAN+U single point with density of states (14 atoms, 100 k-points, 968-point k-mesh for the density of states, spin-polarised): 68 s on 16 vCPUs (AMD EPYC)."]}}